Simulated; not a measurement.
{"formula": "Ge2As2Te5", "space_group": "P-3m1", "property": "Raman spectrum", "method": {"name": "harmonic modes at Γ, from force constants by displacements in r²SCAN+rVV10, and Born charges and Raman tensors by perturbation theory in r²SCAN, with Placzek's formula for a powder's areas at 532 nm and 300 K, off resonance", "program": "The DFT code, with our own scripts for the modes, their symmetries and their areas", "known_error": "In our tests on 40 insulators, half of 110 measured Raman lines were met within 1.4%, and nine in ten within 7%; none of those crystals had an imaginary mode at Γ."}, "notes": ["Strongest means of largest area. Widths aren't calculated, and a narrow line may stand taller.", "Only a few kinds of bond are examined in naming a mode's motion, so it may also stretch others.", "The values leave out spin–orbit coupling.", "The remaining notes are on the crystal's structure and ground state.", "The ground state's two gaps alone don't show whether spin–orbit coupling has inverted the bands.", "With spin–orbit coupling a gap in r²SCAN+rVV10 is usually too narrow, unless the bands are inverted, so it needn't be nearer the real one than the gap without."], "caution": "Some of these results are doubtful; see the notes after them.", "structure": {"cell": {"a": 4.117, "c": 16.731}, "sites": [["Ge", "2d", "1/3", "2/3", 0.1054], ["As", "2c", 0, 0, 0.3182], ["Te", "1a", 0, 0, 0], ["Te", "2d", "1/3", "2/3", 0.4103], ["Te", "2d", "1/3", "2/3", 0.7925]], "relaxed_in": "r²SCAN+rVV10", "starting_structure": "a calculated one from the Materials Project"}, "values": {"lines_allowed_by_symmetry": 8, "strongest_line_cm-1": null, "strongest_line_percent_of_area": null, "strongest_line_efficiency_1e-9_per_cm_per_sr": null, "total_efficiency_1e-9_per_cm_per_sr": null, "lines": [{"frequency_cm-1": 27, "symmetry": "Eg", "area_percent_of_strongest": null, "kinetic_energy_and_motion": "As 47%, Te 45%"}, {"frequency_cm-1": 48, "symmetry": "A1g", "area_percent_of_strongest": null, "kinetic_energy_and_motion": "Te 71%, As 25%"}, {"frequency_cm-1": 85, "symmetry": "Eg", "area_percent_of_strongest": null, "kinetic_energy_and_motion": "Te 52%, Ge 44%"}, {"frequency_cm-1": 99, "symmetry": "Eg", "area_percent_of_strongest": null, "kinetic_energy_and_motion": "Te 57%, As 34%; stretches As–Te"}, {"frequency_cm-1": 107, "symmetry": "A1g", "area_percent_of_strongest": null, "kinetic_energy_and_motion": "Te 86%"}, {"frequency_cm-1": 125, "symmetry": "Eg", "area_percent_of_strongest": null, "kinetic_energy_and_motion": "Te 46%, Ge 38%, As 15%; stretches Ge–Te"}, {"frequency_cm-1": 168, "symmetry": "A1g", "area_percent_of_strongest": null, "kinetic_energy_and_motion": "Ge 82%, Te 18%; stretches Ge–Te"}, {"frequency_cm-1": 193, "symmetry": "A1g", "area_percent_of_strongest": null, "kinetic_energy_and_motion": "As 73%, Te 25%; stretches As–Te"}], "optical_modes_by_where_symmetry_allows_them": {"Raman": "4A1g + 4Eg", "infrared": "4A2u + 4Eu"}, "mean_electronic_permittivity": 68.16}, "ground_state": {"method": "r²SCAN+rVV10", "program": "dft", "energy_above_hull_meV_per_atom": 30, "magnetic_order": "none"}, "notes_on_the_results": {"notes": ["In r²SCAN+rVV10 the crystal has almost no gap, so any laser would be in resonance.", "In r²SCAN+rVV10 the least direct gap is only 0.39 eV, under our limit of 0.7 eV, below which a response of third order depends strongly on the gap, and may not be converged. So the lines' areas are unsettled, and nothing that rests on them counts as a value.", "Its lines under 50 cm⁻¹ aren't counted among the strongest, in the shares or in the efficiencies. They lie close to the laser's own line, and their areas go nearly as the inverse square of an unsure frequency. As calculated, and in percent of the strongest line above 50 cm⁻¹, those areas are 96 at 27 and 54 at 48 cm⁻¹.", "By the unsettled areas, the line of largest area above 50 cm⁻¹, at 125 cm⁻¹ and of symmetry Eg, has an efficiency of 7094306 × 10⁻⁹ per cm and steradian, and 33% of the area of all the lines above 50 cm⁻¹. Together, they have 21282231 × 10⁻⁹ per cm and steradian.", "The line at 99 cm⁻¹ is 92% as strong as the strongest, so a small error could make them change places.", "With a least direct gap of only 0.39 eV in r²SCAN+rVV10, the Raman strengths are rough, and in our test a gap of 1.2 eV gave ZnO the wrong strongest line. They grow fast as a gap narrows, so any error in the gap shows in them, and a laser of 2.33 eV that is near the real gap, or above it, gives other strengths, by resonance.", "An imaginary frequency means that in r²SCAN+rVV10 the crystal would distort along that vibration. Moving the atoms along the vibration at 80i cm⁻¹ would lower the space group to Cm or C2, or further, depending on how its components are combined.", "An imaginary mode, Eu at 80i cm⁻¹, isn't Raman-active, and so isn't among the lines.", "Its harmonic spectrum, by frozen waves, has a mode of 81i cm⁻¹ at Γ, so the crystal may distort at 0 K, and all of this is for the undistorted structure.", "The remaining notes are on the crystal's structure and ground state.", "In r²SCAN+rVV10, a gap as narrow as this crystal's is often half the real one, or less."]}, "run_times": {"this_property": ["r²SCAN+rVV10 finite-difference Γ-point phonons with their ground state (9 atoms, 225 k-points): 76 s on 16 vCPUs (AMD EPYC).", "r²SCAN DFPT permittivity and Born charges with their ground state (9 atoms, 225 k-points, 3,375-point k-mesh for the density and further k-points of its own for the field's response): 4.0 min on 16 vCPUs (AMD EPYC).", "r²SCAN DFPT Raman tensors and χ⁽²⁾ with their ground state (9 atoms, 72 k-points, 3,125-point k-mesh for the density and further k-points of its own for the field's response): 94 min on 16 vCPUs (AMD EPYC).", "Together these used 26 vCPU-hours."]}}